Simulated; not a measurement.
{"formula": "La2Pd4InSn3", "space_group": "P-4m2", "property": "optical response and colour of a metal", "method": {"name": "r²SCAN", "program": "dft", "known_error": "In our tests on 21 metals, its reflectance near 633 nm missed the measured one by 4 percentage points in the median, but by 19 to 28 in copper, TiN and AuAl₂, and in an earlier test by 38 in VN."}, "notes": ["The spectrum is that of independent particles, without local fields or spin–orbit coupling. The free electrons' damping isn't calculated, but taken as 0.1 eV. The transitions between bands are smeared by 0.1 eV, and their lifetimes, which would smooth peaks and dips, are left out.", "A reflectance is a flat surface's at normal incidence, and the colour is that of its mirror reflection in daylight. They and ε are means over polarisations. The film is free-standing and has that mean ε, and the sunlight is AM1.5G. The sphere is far smaller than the wavelength, and a value for a range is a mean over photon energy. The dip is the lowest clear local minimum from 390 to 750 nm, and its place is only rough.", "r²SCAN misplaces the f levels of La, so the transitions from or to them are unreliable.", "The lowest plasmon is taken as the first energy at which ε₁ rises through zero with an ε₂ under 2, or under 5 if that zero is sharp. The strongest peak of energy loss can lie far higher. Over 8 eV ε₁ often grazes zero, so the plasmon can be many eV wide, and another zero could have counted. Its energy hasn't been tested against measurement."], "structure": {"cell": {"a": 4.604, "c": 10.723}, "sites": [["La", "2g", 0, 0.5, 0.2424], ["Pd", "1a", 0, 0, 0], ["Pd", "1b", 0.5, 0.5, 0], ["Pd", "2g", 0, 0.5, 0.6309], ["In", "1c", 0.5, 0.5, 0.5], ["Sn", "1d", 0, 0, 0.5], ["Sn", "2g", 0, 0.5, 0.8737]], "relaxed_in": "r²SCAN", "starting_structure": "a calculated one from the Alexandria database"}, "values": {"unscreened_plasma_energy_of_free_electrons_eV": 4.41, "least_unscreened_plasma_energy_over_polarisations_eV": 3.76, "polarisation_of_plasmon_and_onset": "across c", "lowest_plasmon_eV": 12.35, "interband_onset_eV": null, "reflectance_percent": {"450 nm": 30, "550 nm": 52, "633 nm": 57, "650 nm": 57}, "permittivity_at_633_nm": {"ε1": -5.8, "ε2": 14}, "dip_in_reflectance": {"wavelength_nm": 440, "reflectance_percent": 30}, "interband_ε2": {"0.5 eV": 61, "0.75 eV": 32, "1 eV": 20, "1.25 eV": 18, "1.5 eV": 14, "2 eV": 13, "3 eV": 8.1, "5 eV": 7.0}, "plasmonic_quality_−ε1/ε2_at_633_nm": 0.42, "colour_CIELAB": {"L*": 77, "a*": -2, "b*": 21, "C*": 21}, "sunlight_absorbed_by_an_opaque_piece_percent": 41, "daylight_through_a_10_nm_film_percent": 41, "width_of_hyperbolic_range_eV": 0.0, "absorption_of_a_small_sphere_in_water_um2_per_um3": {"400 to 700 nm": 26, "700 to 1350 nm": 7.2}, "mean_interband_ε2_from_800_to_2500_nm": 26}, "ground_state": {"method": "r²SCAN", "program": "dft", "energy_above_hull_meV_per_atom": 0, "magnetic_order": "none"}, "notes_on_the_results": {"notes": ["The free electrons' plasma energy is 4.41 eV (4.7 across c and 3.8 along c). The plasmon is given for light polarised across c, where the crystal conducts best. That polarisation's ε₁ first rises through zero at 2.72 eV, but with an ε₂ of 5.7 that is too damped to count as a plasmon. The lowest zero that is sharp, or has little loss, is the plasmon at 12.35 eV.", "Up to 8 eV, the mean ε₂ of the transitions between bands has a local peak of 10 at 3.7 eV. For light polarised across c, the ε₂ of the transitions between bands is already over 1 at 0.3 eV, the lowest energy that is looked at, so no onset is given. A clear window, in which it stays under 1 just above the plasmon, is looked for only where the plasmon lies under 5 eV.", "At 633 nm, by axis, ε is −7.3 + 17i across c and −3.0 + 7.5i along c. Depending on the polarisation, it reflects 61% across c and 48% along c, a contrast of 13 points.", "Between 0.5 and 5 eV, a small sphere of it in water absorbs with its most prominent peak at 2.59 eV, where its cross-section for each volume is 37 μm² per μm³ and ε is −2.0 + 6.1i for the polarisation that absorbs most. By 5 eV that cross-section has risen further, to 59. The sphere's plasmon needs ε₁ near −3.5 and a small ε₂.", "From 4.85 eV to 5.50 eV, ε₁ is negative for one polarisation and positive for another, and that is the widest of several such stretches. But to count as hyperbolic it has to be larger in size than ε₂ in both, and no such range is 0.05 eV wide. Within that stretch it comes nearest at 5.08 eV, where ε is 0.84 + 6.6i across c and −2.3 + 8.1i along c."]}, "run_times": {"this_property": ["r²SCAN single point with independent-particle optics (10 atoms, 256 k-points, 128-point k-mesh for the optics, 187 bands, k·p interpolation between the k-points): 3.0 min on 4 vCPUs (AMD EPYC)."]}}